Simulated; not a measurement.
{"formula": "Cs3ClF2", "space_group": "P-3m1", "property": "Bader charges", "method": {"name": "r²SCAN+rVV10, with Bader's analysis of the density", "program": "our DFT code", "known_error": "In our tests on over 100 crystals, our DFT code's and VASP's mean charges of an element differed by 0.01 e in the median, and by about 0.3 e at most, in perchlorates, where our DFT code's match a calculation with all the electrons."}, "notes": ["A Bader charge is not an oxidation state: in a salt it's usually smaller, and in an alloy it also counts how the atoms share the space.", "Our own script averages the atoms' charges, and gives any maximum of the density on a bond between two like atoms of a non-metal or metalloid to those atoms.", "The remaining notes are on the crystal's structure and ground state.", "The gap of a halide in r²SCAN+rVV10 is typically 25 to 35% too narrow, by our tests."], "values": {"mean_charges_e": {"Cs": 0.87, "Cl": -0.84, "F": -0.89}, "mean_basin_volumes_Å3": {"Cs": 36.4, "Cl": 36.8, "F": 18.2}}, "structure": {"cell": {"a": 4.384, "c": 10.985}, "sites": [["Cs", "1a", 0, 0, 0], ["Cs", "2d", "1/3", "2/3", 0.2952], ["Cl", "1b", 0, 0, 0.5], ["F", "2d", "1/3", "2/3", 0.8523]], "relaxed_in": "r²SCAN+rVV10", "starting_structure": "a calculated one from the Open Quantum Materials Database"}, "ground_state": {"method": "r²SCAN+rVV10", "program": "our DFT code", "energy_above_hull_meV_per_atom": 32, "magnetic_order": "none"}, "run_times": {"this_property": ["Our DFT code, r²SCAN+rVV10 single point with Bader charges (6 atoms, 243 k-points): 15 s on 4 vCPUs (Intel Xeon)."]}}